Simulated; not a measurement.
{"material": "amorphous Zr₀.₆Hf₀.₄O₂ on GaP", "family": "amorphous insulators on silicon, germanium and other cubic channels", "design": {"channel": "GaP", "host": "Zr", "guest": "Hf", "share": 0.4, "nitrogen": 0}, "what": "one periodic stack of amorphous Zr₀.₆Hf₀.₄O₂ and GaP(001), with two interfaces", "formula": "Ga48Hf16Zr24O92P40", "method": "A stack is periodic, with two abrupt interfaces on GaP(001), and has no native oxide, interlayer, hydrogen or fixed charge. Both of the channel's faces end in Ga. The insulator has just enough extra anions to take the electrons of the faces' cut bonds. The insulator was melted and quenched between the faces by the learned potential PET-MAD, with every mass set to 25 u, under restraints that keep the channel whole, its back bonds free of anions, the anions apart and the film unpolarised. Then r²SCAN relaxed it for up to about eight steps at one k-point, with the channel's inner planes held, and lined up the two sides by the potentials at their atoms. The insulator's edges are medians over 6 cells of the glass alone, which PET-MAD quenched and r²SCAN relaxed. They are from PBE0 with 1/ε∞ of exact exchange, in one snapshot of PET-MAD's zero-point and 300 K vibrations. The channel's edges are HSE06's at r²SCAN's lattice, with the valence edge raised as spin–orbit coupling raises r²SCAN's. The code is our DFT code, but for the channel's lattice and spin–orbit shift and the glass's ε∞, which are VASP's.", "check_against_measurements": {"summary": "This method failed its check, against internal photoemission from one group on 12 channels and photoemission from seven groups on silicon. Between channels, a change in the insulator's conduction edge over the channel's valence edge was 0.68 eV off (root mean square), where 0.5 was allowed and predicting no change gives 0.70. A change of insulator was 0.69 eV off for electrons, against 0.64, and 0.87 for holes, against 0.92. Without silica, both were about twice as far off as predicting no change. Against internal photoemission, the conduction edges of insulators other than silica lay 0.5 eV too low on silicon, on average, and 0.5 eV too high on germanium. Barriers for holes were 0.7 eV too high on average, and Al₂O₃'s and HfO₂'s on silicon 0.9 to 2.3 eV too high. Nine of the alloy channels weren't compared, SiGe among them. The channel's gap, which the barrier for electrons subtracts, is unchecked, as are the density, the permittivity and the bonds.", "properties": {}}, "caveats": ["The potential feels no long-range field, and it sets where the ions near the interface end up, and so the interface's dipole. Melting eight pairs again in r²SCAN moved their mean barriers by up to 0.7 eV, and the standard errors leave that out.", "A stack has a gap if r²SCAN gives it over 0.3 eV at its one k-point. The others are averaged in, and the mean is unsound if they are the majority.", "By our own rule, a cell is partly crystallised if its cations' strongest Bragg peak is over half a perfect crystal's. Glassy ones have 0.15 to 0.4 of it, and some lie between.", "The hybrid's gaps of these glasses can miss those of real films by about 2 eV either way. Silica's is 9.9 eV against a measured 8.9 (Afanas'ev and Stesmans, 2000)."], "this_stack": {"electron_barrier_ev": 1.345, "hole_barrier_ev": 2.053, "r2scan_gap_at_one_k_point_ev": 2.134}, "mean_of_all_stacks": {"electron_barrier_ev": 1.153, "hole_barrier_ev": 2.243, "percent_with_a_gap": 100.0}, "partly_crystallised": false, "strongest_bragg_peak_of_the_cations": 0.249, "mean_atom_of_the_channel_faces": {"bonds_to_insulator_anions": 2.0, "bonds_to_insulator_cations": 0.0, "bonds_along_the_face": 0.0, "share_with_under_four_bonds": 0.062}, "largest_force_left_ev_angstrom": 0.097, "quench_ps": 13.8, "structure_from_learned_potential": {"lattice_angstrom": [[10.9, 0.0, 0.0], [0.0, 10.9, 0.0], [0.0, 0.0, 30.052]], "sites_fractional": [["Ga", 0.9776, 0.9782, 0.4531], ["Ga", 0.2602, 0.2699, 0.4486], ["Ga", 0.0149, 0.5243, 0.4585], ["Ga", 0.2408, 0.7208, 0.4567], ["Ga", 0.5014, 0.026, 0.456], ["Ga", 0.7514, 0.2219, 0.4507], ["Ga", 0.5104, 0.4545, 0.4555], ["Ga", 0.7699, 0.7649, 0.46], ["P", 0.1199, 0.3858, 0.4081], ["P", 0.3692, 0.1254, 0.4069], ["P", 0.1273, 0.8658, 0.4122], ["P", 0.3856, 0.609, 0.4139], ["P", 0.6401, 0.3625, 0.4057], ["P", 0.8783, 0.1125, 0.4043], ["P", 0.6207, 0.8748, 0.4146], ["P", 0.8782, 0.6307, 0.4111], ["Ga", 0.0009, 0.2513, 0.3629], ["Ga", 0.246, 0.9942, 0.3638], ["Ga", 0.0017, 0.7505, 0.3634], ["Ga", 0.2534, 0.5023, 0.3633], ["Ga", 0.4998, 0.2481, 0.3618], ["Ga", 0.742, 0.9924, 0.363], ["Ga", 0.5003, 0.7473, 0.3668], ["Ga", 0.7554, 0.5037, 0.3635], ["P", 0.125, 0.125, 0.3174], ["P", 0.375, 0.375, 0.3174], ["P", 0.125, 0.625, 0.3174], ["P", 0.375, 0.875, 0.3174], ["P", 0.625, 0.125, 0.3174], ["P", 0.875, 0.375, 0.3174], ["P", 0.625, 0.625, 0.3174], ["P", 0.875, 0.875, 0.3174], ["Ga", 0.0, 0.0, 0.272], ["Ga", 0.25, 0.25, 0.272], ["Ga", 0.0, 0.5, 0.272], ["Ga", 0.25, 0.75, 0.272], ["Ga", 0.5, 0.0, 0.272], ["Ga", 0.75, 0.25, 0.272], ["Ga", 0.5, 0.5, 0.272], ["Ga", 0.75, 0.75, 0.272], ["P", 0.125, 0.375, 0.2267], ["P", 0.375, 0.125, 0.2267], ["P", 0.125, 0.875, 0.2267], ["P", 0.375, 0.625, 0.2267], ["P", 0.625, 0.375, 0.2267], ["P", 0.875, 0.125, 0.2267], ["P", 0.625, 0.875, 0.2267], ["P", 0.875, 0.625, 0.2267], ["Ga", 0.0, 0.25, 0.1814], ["Ga", 0.25, 0.0, 0.1814], ["Ga", 0.0, 0.75, 0.1814], ["Ga", 0.25, 0.5, 0.1814], ["Ga", 0.5, 0.25, 0.1814], ["Ga", 0.75, 0.0, 0.1814], ["Ga", 0.5, 0.75, 0.1814], ["Ga", 0.75, 0.5, 0.1814], ["P", 0.125, 0.125, 0.136], ["P", 0.375, 0.375, 0.136], ["P", 0.125, 0.625, 0.136], ["P", 0.375, 0.875, 0.136], ["P", 0.625, 0.125, 0.136], ["P", 0.875, 0.375, 0.136], ["P", 0.625, 0.625, 0.136], ["P", 0.875, 0.875, 0.136], ["Ga", 0.0002, 0.0021, 0.0883], ["Ga", 0.2485, 0.255, 0.0892], ["Ga", 0.0095, 0.4957, 0.0901], ["Ga", 0.2451, 0.7522, 0.0894], ["Ga", 0.4937, 0.0117, 0.0888], ["Ga", 0.7589, 0.2389, 0.0918], ["Ga", 0.4918, 0.5109, 0.0916], ["Ga", 0.7433, 0.7558, 0.0915], ["P", 0.1435, 0.3921, 0.0414], ["P", 0.3668, 0.134, 0.0411], ["P", 0.1167, 0.871, 0.0402], ["P", 0.374, 0.64, 0.0434], ["P", 0.6233, 0.3693, 0.0539], ["P", 0.8828, 0.1299, 0.0397], ["P", 0.624, 0.8859, 0.0457], ["P", 0.8786, 0.6302, 0.0483], ["Ga", 0.0321, 0.2531, 0.9988], ["Ga", 0.2366, 0.9887, 0.9903], ["Ga", 0.9656, 0.7647, 0.9961], ["Ga", 0.2806, 0.5228, 0.9842], ["Ga", 0.4823, 0.2952, 0.0036], ["Ga", 0.757, 0.9921, 0.9978], ["Ga", 0.4795, 0.789, 0.999], ["Ga", 0.7514, 0.4942, 0.0165], ["Zr", 0.2367, 0.0389, 0.7156], ["Zr", 0.1249, 0.5512, 0.5585], ["Hf", 0.7623, 0.1223, 0.8903], ["O", 0.2062, 0.6747, 0.6727], ["O", 0.1421, 0.9039, 0.6794], ["O", 0.4371, 0.031, 0.5152], ["O", 0.7699, 0.4621, 0.6681], ["O", 0.9009, 0.9914, 0.6335], ["O", 0.6029, 0.8737, 0.526], ["O", 0.4903, 0.2344, 0.9461], ["O", 0.4063, 0.6183, 0.8185], ["O", 0.7866, 0.0786, 0.825], ["O", 0.3131, 0.2328, 0.5871], ["Hf", 0.3601, 0.3108, 0.9029], ["Hf", 0.8516, 0.6129, 0.6424], ["Hf", 0.6376, 0.3234, 0.6411], ["Zr", 0.6149, 0.9643, 0.8214], ["O", 0.7762, 0.5724, 0.5818], ["O", 0.5278, 0.4313, 0.5982], ["O", 0.443, 0.4514, 0.9733], ["Zr", 0.2926, 0.5133, 0.7057], ["O", 0.4318, 0.7739, 0.7383], ["Zr", 0.3432, 0.7789, 0.7981], ["O", 0.1394, 0.1343, 0.9731], ["Zr", 0.5698, 0.7306, 0.6994], ["O", 0.9403, 0.4246, 0.8508], ["O", 0.9043, 0.1525, 0.7022], ["O", 0.5935, 0.4261, 0.5113], ["Zr", 0.0185, 0.2987, 0.7245], ["O", 0.4451, 0.9025, 0.8263], ["O", 0.6912, 0.6272, 0.7299], ["O", 0.7252, 0.6479, 0.5021], ["O", 0.3202, 0.4783, 0.5514], ["O", 0.7864, 0.0875, 0.5657], ["Hf", 0.0671, 0.4128, 0.901], ["Zr", 0.4087, 0.1021, 0.6248], ["Zr", 0.7277, 0.9364, 0.64], ["O", 0.0682, 0.8611, 0.5721], ["O", 0.3185, 0.9324, 0.6007], ["O", 0.1121, 0.1426, 0.751], ["O", 0.3408, 0.1522, 0.765], ["Zr", 0.0511, 0.8977, 0.8129], ["O", 0.2357, 0.4117, 0.9349], ["O", 0.0129, 0.6148, 0.6074], ["O", 0.6934, 0.8153, 0.7967], ["O", 0.7114, 0.9078, 0.8826], ["Zr", 0.4279, 0.332, 0.5455], ["O", 0.8028, 0.8483, 0.5799], ["O", 0.2273, 0.1356, 0.6582], ["O", 0.721, 0.6124, 0.887], ["O", 0.7128, 0.4774, 0.9601], ["Hf", 0.6221, 0.0601, 0.5441], ["Zr", 0.7681, 0.4364, 0.536], ["O", 0.8751, 0.8782, 0.4882], ["O", 0.1941, 0.8816, 0.762], ["O", 0.5532, 0.714, 0.9516], ["O", 0.6958, 0.8803, 0.704], ["O", 0.847, 0.2866, 0.768], ["O", 0.5593, 0.9726, 0.6056], ["O", 0.1974, 0.8014, 0.8434], ["O", 0.19, 0.601, 0.7555], ["O", 0.1094, 0.3624, 0.7885], ["Zr", 0.8057, 0.1057, 0.7575], ["O", 0.4677, 0.2545, 0.6622], ["O", 0.0011, 0.0736, 0.5029], ["O", 0.2731, 0.4659, 0.6373], ["O", 0.9526, 0.4752, 0.7332], ["O", 0.9797, 0.6902, 0.9405], ["O", 0.3243, 0.1237, 0.9049], ["Zr", 0.8218, 0.754, 0.7581], ["Zr", 0.1035, 0.75, 0.7189], ["O", 0.398, 0.3384, 0.4764], ["O", 0.8355, 0.5698, 0.7961], ["O", 0.5417, 0.1993, 0.5781], ["Zr", 0.1374, 0.7341, 0.9042], ["O", 0.1911, 0.3585, 0.7019], ["O", 0.7036, 0.1449, 0.65], ["O", 0.2571, 0.6843, 0.5821], ["O", 0.9605, 0.8222, 0.8665], ["O", 0.2447, 0.6542, 0.9473], ["O", 0.6399, 0.4299, 0.7984], ["O", 0.4552, 0.5984, 0.6715], ["O", 0.5691, 0.0937, 0.871], ["O", 0.0047, 0.3101, 0.6547], ["O", 0.0989, 0.3752, 0.5754], ["O", 0.6174, 0.0882, 0.7618], ["O", 0.1341, 0.6175, 0.4892], ["Hf", 0.0179, 0.2558, 0.5273], ["O", 0.5002, 0.4409, 0.8812], ["Hf", 0.9346, 0.9725, 0.5565], ["O", 0.3278, 0.8026, 0.4973], ["O", 0.7403, 0.2992, 0.8831], ["Hf", 0.6814, 0.7268, 0.5607], ["Hf", 0.7614, 0.445, 0.7405], ["O", 0.9345, 0.0915, 0.909], ["Zr", 0.1779, 0.8174, 0.619], ["O", 0.1086, 0.5734, 0.864], ["Hf", 0.1819, 0.3053, 0.6321], ["Zr", 0.8855, 0.1779, 0.6314], ["Zr", 0.8155, 0.7769, 0.9045], ["Hf", 0.4588, 0.4521, 0.8101], ["O", 0.1606, 0.9164, 0.9318], ["O", 0.1257, 0.057, 0.8362], ["O", 0.5007, 0.7094, 0.5756], ["O", 0.0038, 0.7226, 0.7814], ["Zr", 0.1138, 0.0837, 0.9068], ["O", 0.3509, 0.3144, 0.8345], ["O", 0.8388, 0.2875, 0.4979], ["O", 0.9106, 0.935, 0.7661], ["O", 0.7797, 0.3259, 0.5912], ["O", 0.1497, 0.2649, 0.8763], ["O", 0.421, 0.0428, 0.6931], ["Zr", 0.4906, 0.2003, 0.7273], ["Hf", 0.2025, 0.2147, 0.8076], ["Zr", 0.7599, 0.455, 0.8509], ["O", 0.9795, 0.3501, 0.9523], ["O", 0.6407, 0.3183, 0.7132], ["Zr", 0.4876, 0.0552, 0.9279], ["O", 0.8374, 0.8594, 0.9692], ["O", 0.6341, 0.1247, 0.4791], ["Zr", 0.4039, 0.5699, 0.6055], ["O", 0.9248, 0.7212, 0.6944], ["O", 0.413, 0.4097, 0.7468], ["O", 0.6913, 0.7299, 0.6386], ["O", 0.6728, 0.0683, 0.9519], ["O", 0.9649, 0.47, 0.516], ["Hf", 0.5702, 0.5455, 0.9319], ["O", 0.3994, 0.926, 0.9707], ["Hf", 0.0276, 0.5326, 0.799], ["O", 0.1737, 0.2533, 0.4989], ["O", 0.0168, 0.1474, 0.5821], ["Hf", 0.4165, 0.8622, 0.5466]]}, "structure_after_r2scan": {"lattice_angstrom": [[10.9, 0.0, 0.0], [0.0, 10.9, 0.0], [0.0, 0.0, 30.052]], "sites_fractional": [["Ga", 0.9748, 0.9705, 0.4529], ["Ga", 0.2577, 0.2664, 0.4478], ["Ga", 0.01, 0.5197, 0.4579], ["Ga", 0.2361, 0.7141, 0.4561], ["Ga", 0.4984, 0.0223, 0.4563], ["Ga", 0.7476, 0.2163, 0.4508], ["Ga", 0.5078, 0.4509, 0.4564], ["Ga", 0.7644, 0.7598, 0.4597], ["P", 0.118, 0.3836, 0.4077], ["P", 0.368, 0.1226, 0.4066], ["P", 0.1256, 0.8622, 0.4119], ["P", 0.3842, 0.6055, 0.4139], ["P", 0.6384, 0.3605, 0.4061], ["P", 0.8779, 0.1093, 0.4046], ["P", 0.6184, 0.873, 0.4145], ["P", 0.8754, 0.6285, 0.4104], ["Ga", 0.9992, 0.2491, 0.3629], ["Ga", 0.2445, 0.9923, 0.3636], ["Ga", 0.9999, 0.7486, 0.3631], ["Ga", 0.252, 0.5008, 0.3633], ["Ga", 0.4986, 0.2468, 0.3621], ["Ga", 0.7407, 0.991, 0.363], ["Ga", 0.4985, 0.7456, 0.3666], ["Ga", 0.7532, 0.5014, 0.3634], ["P", 0.125, 0.125, 0.3174], ["P", 0.375, 0.375, 0.3174], ["P", 0.125, 0.625, 0.3174], ["P", 0.375, 0.875, 0.3174], ["P", 0.625, 0.125, 0.3174], ["P", 0.875, 0.375, 0.3174], ["P", 0.625, 0.625, 0.3174], ["P", 0.875, 0.875, 0.3174], ["Ga", 0.0, 0.0, 0.272], ["Ga", 0.25, 0.25, 0.272], ["Ga", 0.0, 0.5, 0.272], ["Ga", 0.25, 0.75, 0.272], ["Ga", 0.5, 0.0, 0.272], ["Ga", 0.75, 0.25, 0.272], ["Ga", 0.5, 0.5, 0.272], ["Ga", 0.75, 0.75, 0.272], ["P", 0.125, 0.375, 0.2267], ["P", 0.375, 0.125, 0.2267], ["P", 0.125, 0.875, 0.2267], ["P", 0.375, 0.625, 0.2267], ["P", 0.625, 0.375, 0.2267], ["P", 0.875, 0.125, 0.2267], ["P", 0.625, 0.875, 0.2267], ["P", 0.875, 0.625, 0.2267], ["Ga", 0.0, 0.25, 0.1814], ["Ga", 0.25, 0.0, 0.1814], ["Ga", 0.0, 0.75, 0.1814], ["Ga", 0.25, 0.5, 0.1814], ["Ga", 0.5, 0.25, 0.1814], ["Ga", 0.75, 0.0, 0.1814], ["Ga", 0.5, 0.75, 0.1814], ["Ga", 0.75, 0.5, 0.1814], ["P", 0.125, 0.125, 0.136], ["P", 0.375, 0.375, 0.136], ["P", 0.125, 0.625, 0.136], ["P", 0.375, 0.875, 0.136], ["P", 0.625, 0.125, 0.136], ["P", 0.875, 0.375, 0.136], ["P", 0.625, 0.625, 0.136], ["P", 0.875, 0.875, 0.136], ["Ga", 0.9985, 0.0014, 0.0881], ["Ga", 0.2453, 0.2585, 0.0905], ["Ga", 0.0073, 0.4972, 0.0896], ["Ga", 0.2432, 0.7532, 0.0892], ["Ga", 0.4969, 0.0076, 0.0899], ["Ga", 0.7572, 0.2403, 0.0913], ["Ga", 0.4914, 0.5113, 0.0908], ["Ga", 0.7435, 0.7548, 0.0908], ["P", 0.1394, 0.3892, 0.0408], ["P", 0.3744, 0.1425, 0.0448], ["P", 0.1156, 0.8727, 0.0393], ["P", 0.3682, 0.6377, 0.0428], ["P", 0.6241, 0.3712, 0.0523], ["P", 0.8786, 0.127, 0.0393], ["P", 0.6198, 0.8816, 0.0443], ["P", 0.8791, 0.6317, 0.0465], ["Ga", 0.0274, 0.2476, 0.9982], ["Ga", 0.2463, 0.0119, 0.0019], ["Ga", 0.9631, 0.7669, 0.9927], ["Ga", 0.2711, 0.5169, 0.9838], ["Ga", 0.4826, 0.301, 0.0012], ["Ga", 0.7519, 0.9902, 0.9963], ["Ga", 0.4685, 0.788, 0.9981], ["Ga", 0.7535, 0.4942, 0.0135], ["Zr", 0.2258, 0.0282, 0.7143], ["Zr", 0.1152, 0.5414, 0.5572], ["Hf", 0.7555, 0.1166, 0.8899], ["O", 0.198, 0.6654, 0.6712], ["O", 0.1311, 0.8933, 0.6778], ["O", 0.4322, 0.0272, 0.515], ["O", 0.7556, 0.453, 0.6674], ["O", 0.8927, 0.9804, 0.6323], ["O", 0.596, 0.8672, 0.5247], ["O", 0.4736, 0.2323, 0.9453], ["O", 0.395, 0.6087, 0.8131], ["O", 0.7766, 0.0729, 0.8243], ["O", 0.3054, 0.222, 0.5861], ["Hf", 0.344, 0.3017, 0.8997], ["Hf", 0.8418, 0.601, 0.6413], ["Hf", 0.6273, 0.3125, 0.6404], ["Zr", 0.606, 0.9573, 0.8216], ["O", 0.7654, 0.5647, 0.5807], ["O", 0.5179, 0.4211, 0.5978], ["O", 0.4384, 0.4553, 0.9745], ["Zr", 0.2814, 0.4996, 0.7045], ["O", 0.4228, 0.772, 0.7357], ["Zr", 0.3341, 0.7723, 0.7958], ["O", 0.1372, 0.1267, 0.9737], ["Zr", 0.5582, 0.7188, 0.6976], ["O", 0.9291, 0.4161, 0.8509], ["O", 0.8925, 0.1436, 0.7008], ["O", 0.5901, 0.4185, 0.5116], ["Zr", 0.0068, 0.2884, 0.7228], ["O", 0.4378, 0.8905, 0.826], ["O", 0.6772, 0.6181, 0.7302], ["O", 0.7158, 0.6426, 0.5006], ["O", 0.3124, 0.4672, 0.5506], ["O", 0.783, 0.0808, 0.5646], ["Hf", 0.0577, 0.404, 0.9001], ["Zr", 0.4003, 0.0916, 0.6242], ["Zr", 0.7206, 0.9243, 0.6398], ["O", 0.059, 0.8463, 0.5717], ["O", 0.3117, 0.9227, 0.5997], ["O", 0.0994, 0.1315, 0.7494], ["O", 0.3272, 0.1402, 0.7634], ["Zr", 0.0408, 0.888, 0.8114], ["O", 0.2276, 0.4041, 0.9345], ["O", 0.0015, 0.5984, 0.6065], ["O", 0.6889, 0.8072, 0.7988], ["O", 0.7045, 0.9067, 0.8832], ["Zr", 0.4209, 0.3214, 0.5453], ["O", 0.7916, 0.8406, 0.5788], ["O", 0.2182, 0.1239, 0.6566], ["O", 0.7063, 0.6079, 0.8845], ["O", 0.7002, 0.4839, 0.9586], ["Hf", 0.6178, 0.0523, 0.5443], ["Zr", 0.7639, 0.427, 0.5359], ["O", 0.8713, 0.871, 0.4878], ["O", 0.1834, 0.8718, 0.7599], ["O", 0.5348, 0.715, 0.9488], ["O", 0.6922, 0.866, 0.7045], ["O", 0.8373, 0.2777, 0.7668], ["O", 0.5526, 0.9623, 0.6049], ["O", 0.1861, 0.7883, 0.8398], ["O", 0.1748, 0.5879, 0.7529], ["O", 0.0957, 0.3516, 0.7869], ["Zr", 0.7947, 0.0981, 0.7568], ["O", 0.4579, 0.2437, 0.6615], ["O", 0.0, 0.0621, 0.5034], ["O", 0.2645, 0.4534, 0.6365], ["O", 0.9403, 0.4649, 0.7306], ["O", 0.9662, 0.6833, 0.9383], ["O", 0.3136, 0.1132, 0.9039], ["Zr", 0.8081, 0.751, 0.7559], ["Zr", 0.0913, 0.7387, 0.7169], ["O", 0.3952, 0.3335, 0.4759], ["O", 0.8252, 0.556, 0.7945], ["O", 0.5355, 0.1901, 0.5784], ["Zr", 0.125, 0.7225, 0.9014], ["O", 0.1807, 0.3452, 0.7005], ["O", 0.6946, 0.1338, 0.6489], ["O", 0.2461, 0.672, 0.5814], ["O", 0.945, 0.8084, 0.8625], ["O", 0.229, 0.6459, 0.9467], ["O", 0.628, 0.4206, 0.7977], ["O", 0.4447, 0.5871, 0.6707], ["O", 0.5583, 0.0857, 0.8707], ["O", 0.9954, 0.2998, 0.6529], ["O", 0.0916, 0.3645, 0.5736], ["O", 0.6059, 0.0781, 0.7617], ["O", 0.13, 0.6112, 0.4883], ["Hf", 0.0146, 0.2429, 0.5264], ["O", 0.4791, 0.4384, 0.8804], ["Hf", 0.9283, 0.961, 0.5562], ["O", 0.322, 0.7983, 0.4963], ["O", 0.726, 0.293, 0.8822], ["Hf", 0.6708, 0.7181, 0.5594], ["Hf", 0.7497, 0.4357, 0.7395], ["O", 0.9279, 0.0947, 0.909], ["Zr", 0.1721, 0.8084, 0.6182], ["O", 0.1002, 0.5606, 0.8615], ["Hf", 0.1722, 0.2931, 0.6306], ["Zr", 0.8765, 0.1673, 0.63], ["Zr", 0.805, 0.7697, 0.9027], ["Hf", 0.448, 0.4417, 0.8088], ["O", 0.1335, 0.9005, 0.9235], ["O", 0.1133, 0.0482, 0.8354], ["O", 0.4902, 0.7, 0.574], ["O", 0.9902, 0.7139, 0.7785], ["Zr", 0.1085, 0.0709, 0.907], ["O", 0.3408, 0.3018, 0.8315], ["O", 0.8376, 0.2794, 0.4977], ["O", 0.9003, 0.9287, 0.7645], ["O", 0.7716, 0.3171, 0.5911], ["O", 0.1436, 0.2593, 0.8749], ["O", 0.4107, 0.0321, 0.692], ["Zr", 0.4791, 0.19, 0.7267], ["Hf", 0.1894, 0.204, 0.8057], ["Zr", 0.7493, 0.4485, 0.85], ["O", 0.9718, 0.3476, 0.9531], ["O", 0.6301, 0.3061, 0.7128], ["Zr", 0.4786, 0.0521, 0.9282], ["O", 0.8325, 0.8591, 0.9673], ["O", 0.6311, 0.1191, 0.4794], ["Zr", 0.3933, 0.56, 0.6043], ["O", 0.914, 0.7114, 0.692], ["O", 0.4019, 0.3961, 0.7455], ["O", 0.6818, 0.7211, 0.6377], ["O", 0.6638, 0.0692, 0.9519], ["O", 0.9569, 0.4681, 0.515], ["Hf", 0.5561, 0.5466, 0.9297], ["O", 0.3876, 0.9301, 0.9729], ["Hf", 0.0156, 0.5224, 0.7972], ["O", 0.1692, 0.2439, 0.4974], ["O", 0.012, 0.1369, 0.582], ["Hf", 0.4106, 0.8564, 0.5454]]}, "definitions": "The barrier for holes is the channel's valence edge less the insulator's, and that for electrons is the insulator's conduction edge less the channel's. By our own rule, the glass's valence edge passes over one filled level for every 20 anions, which in oxides usually puts it 0.2 to 0.7 eV under the highest, and with nitrogen can put it further. Its conduction edge passes over up to as many empty levels that are spread over fewer than ten atoms.", "run_times": ["r²SCAN and HSE06 on the channel's crystal in our DFT code (8 atoms): 15 s on 16 vCPUs (AMD EPYC).", "melt, quench and vibrations of the glass with PET-MAD, 6 runs (99 atoms): 1,718 to 1,877 s each on 4 vCPUs (AMD EPYC).", "r²SCAN relaxation of the glass in our DFT code, 6 runs (99 atoms): 141 to 843 s each on 16 vCPUs (AMD EPYC, Intel Xeon).", "levels of the glass in our DFT code, once with HSE06 and twice with dielectric-dependent PBE0, 6 runs (99 atoms): 269 to 452 s each on 16 vCPUs (AMD EPYC).", "melt and quench of the insulator on the channel with PET-MAD, 10 runs (220 atoms): 642 to 1,605 s each on 16 vCPUs (AMD EPYC, Intel Xeon).", "r²SCAN relaxation of the stack in our DFT code, 10 runs (220 atoms): 181 to 743 s each on 16 vCPUs (AMD EPYC, Intel Xeon)."]}